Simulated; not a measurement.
{"formula": "Zr2TiSn", "space_group": "P4/mmm", "property": "electric field gradients and quadrupole couplings", "method": {"name": "r²SCAN", "program": "dft", "known_error": "In our tests on 74 crystals, none a known magnet or with a U, 83 quadrupole couplings lay typically 10% from the measured ones, but small ones can be far off, and in four salts with nearly degenerate d orbitals Fe's Mössbauer splittings were mostly 1.6 to 3 times too large."}, "notes": ["The gradients are for atoms at rest. Vzz is the tensor's principal value of largest size. A coupling is the size of eQVzz/h, for the isotope's tabulated quadrupole moment Q (Stone, IAEA, INDC(NDS)-0833, 2021).", "Spin–orbit coupling is left out, which can move the gradients at and beside Sn. In our tests it moved some heavy elements' by next to nothing, and Bi's in Bi₂Se₃ by over half.", "The gradients are those of the magnetic state, whose order, uneven filling of the orbitals or slight distortion can give a site a gradient or an asymmetry that the structure's symmetry forbids. Where it makes a site's atoms differ, the largest is given. An NQR line leaves out the hyperfine field of that order, which would split it.", "The remaining notes are on the crystal's structure and ground state.", "r²SCAN can give a metal moments that are too large, or that the real one lacks, and can choose the wrong order."], "caution": "Some of these results are doubtful; see the notes after them.", "structure": {"cell": {"a": 4.505, "c": 4.197}, "sites": [["Zr", "2e", 0, 0.5, 0.5], ["Ti", "1a", 0, 0, 0], ["Sn", "1c", 0.5, 0.5, 0]], "relaxed_in": "r²SCAN", "starting_structure": "a calculated one from the Alexandria database"}, "values": {"sites": {"Zr": {"Vzz_1e21_V_per_m2": -6.77, "asymmetry": 0.49, "isotope": "91Zr", "quadrupole_coupling_size_MHz": 28.8, "highest_NQR_line_MHz": 8.29}, "Ti": {"Vzz_1e21_V_per_m2": -2.61, "asymmetry": 0.0, "Vzz_axis": "along c", "isotope": "49Ti", "quadrupole_coupling_size_MHz": 15.6, "highest_NQR_line_MHz": 3.34}, "Sn": {"Vzz_1e21_V_per_m2": -2.15, "asymmetry": 0.0}}}, "ground_state": {"method": "r²SCAN", "program": "dft", "energy_above_hull_meV_per_atom": 68, "magnetic_order": "antiferromagnetic"}, "notes_on_the_results": {"notes": ["At Zr and Sn, a coarser mesh of k-points may change the gradient by up to a quarter, or by 0.04 × 10²¹ V/m² where it is small."]}, "run_times": {"this_property": ["r²SCAN single point with electric field gradients, 2 runs (8 atoms, spin-polarised): 35 s (1,152 k-points) and 52 s (13×13×13 k-mesh) on 16 vCPUs (AMD EPYC)."]}}